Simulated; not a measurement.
{"what": "Modifying a surface, as before an etch: added Cl, on bare diamond(100), with symmetric dimers (2×1)", "coverage": "2 Cl atoms in the cell, which is 2.0 per nm², or 1/8 for each (1×1) cell of the unreconstructed face", "series": "The coverage changes, through 2, 4, 8, 12, 16 and 20 in the cell.", "method": "Plane-wave PAW DFT in our DFT code, with a smooth cutoff centred on 570 eV, a Γ-centred 3×3 mesh, a dipole correction, and Gaussian smearing of 0.02 eV, extrapolated to zero. Slabs and gases were relaxed in r²SCAN+rVV10. RPBE, rev-vdW-DF2 and HSE06 are single points on the r²SCAN+rVV10 structures and lattice, and of those only rev-vdW-DF2 has dispersion. The cell keeps the untreated lattice, so a modified layer can be strained. Energies have no zero-point, thermal or spin–orbit terms, and none is a barrier. Each slab's energy had a search for lower electronic states, spin-polarised ones included (a lighter one in HSE06). Each gas is the lowest of a few shapes, in each functional's own lowest spin, which needn't be the measured ground state.", "starting_surface": "C₁₂₈H₁₆, over 101.2 Å². The slab was cut from the bulk crystal, with 8 atomic layers and a back of H-ended dimers. The lowest 3 layers and their H are held. In r²SCAN+rVV10 this slab is slightly lower with weak magnetic moments, which may be an artefact of the functional.", "search": "Basin hopping with short anneals, on the learned potentials PET-MAD-XS and PET-MAD-S (1.6), which have no spin, tried 4,450 structures, with the added atoms on the surface, in its bonds and beneath it. The lowest structures with other added elements were also tried here, first on a learned potential. The surface's own atoms could move, but none was added or lost. A structure didn't count if a molecule had come off, if two like added atoms had bonded, if one lay among the held atoms, or if it stood over 6 Å above the starting top. DFT calculated 1 of them and relaxed 1, with PET-MAD-S choosing the optimiser's steps. The lowest in this cell needn't be the real surface's form, nor one that it can reach.", "known_errors": "This kind's check against measurements passed for structures, and missed for energies and levels. In r²SCAN+rVV10, 25 bond lengths of adatoms on metals, Si and Ge were off by a mean 1.3% (0.03 Å), and the commonest site was right in all 30 layers, though for I on Ni(100) the lowest structure was a rebuilt one, and not the measured overlayer. It overbound H, O, Cl and I on metals by a mean 12% of the bond to the free atom (0.41 eV in 14 cases, against a mark of 8%), and by 28% in the four with a halogen. On those 14, rev-vdW-DF2 erred by 12% and RPBE by 5%. They take the lowest calculated coverage, which can be below the measured one. In r²SCAN+rVV10, eight changes of a work function, ionisation energy or electron affinity were off by a mean 38% (0.51 eV, against a mark of 25%), and 11 of 12 measured signs were right. The largest error was 87% (2.6 eV), for O on diamond, where the search found a rebuilt layer that the real surface needn't have. No binding energy was checked on a semiconductor. Against nine measured enthalpies of reactions among main-group gases, the bare electronic energies were off by a mean 2% (0.16 eV) in r²SCAN+rVV10, 8% in RPBE, 5% in rev-vdW-DF2 and 2% in HSE06. Against four of tungsten's fluorides, which also lack spin–orbit coupling, r²SCAN+rVV10 overbound by a mean 7% (0.9 eV). Removal energies haven't been checked against measurements, and aren't etch rates. They can jump by several eV between coverages, with how well the hole heals. Of about 1,600 whose remaining atoms another calculation also reached, a fifth were over 10% lower with the rest in its lowest known form. RPBE's removal energies can be far below the others'. In one test each on Si, TiN and HfO₂, relaxing the slabs in RPBE at its own volume raised them by 1, 5 and 19% (up to 0.65 eV), which closed under a fifth of that difference. A second search, twice as hard and from another seed, ended over 0.05 eV a cell above or below the first in 3 of 78 plain overlayers, and in 33 of 76 rebuilt layers. Those 33 differed by a median 3% of the mean reaction energy (0.04 eV), and four by over 10%. On the same structures and one k-point, VASP differed from our DFT code by a mean 0.7% in both 173 reaction energies (0.01 eV) and 100 removal energies (0.03 eV).", "lowest_structure_in_r²SCAN+rVV10": "The added atoms lie on the surface, and break none of its back bonds.", "reaction_energies_eV (negative is downhill)": [{"reaction": "1/2 Cl₂(g) → Cl(surface)", "mean_from_the_starting_surface": {"r²SCAN+rVV10": -2.27, "RPBE": -1.69, "rev-vdW-DF2": -2.13, "HSE06": -2.05}, "methods_on_its_sign": "they agree"}, {"reaction": "Cl(g) → Cl(surface)", "mean_from_the_starting_surface": {"r²SCAN+rVV10": -3.58, "RPBE": -2.98, "rev-vdW-DF2": -3.55, "HSE06": -3.36}, "methods_on_its_sign": "they agree"}, {"reaction": "HCl(g) → Cl(surface) + 1/2 H₂(g)", "mean_from_the_starting_surface": {"r²SCAN+rVV10": -1.31, "RPBE": -0.78, "rev-vdW-DF2": -1.27, "HSE06": -1.07}, "methods_on_its_sign": "they agree"}], "taking_off_an_atom": {"about": "The energy to take one atom of the surface into the gas, alone or with ligands from within 5 Å. PET-MAD-S ranked up to 12 unlike atoms that have enough within that reach, mostly with only their own and the nearest others, and DFT relaxed what the easiest of those left behind. That had no further search, so each value is an upper bound on its reaction's energy in this cell. A lone atom was taken from a modified site. Bonds and moves are net changes, since a like atom can drop into the hole. Only these products were tried.", "from_this_surface": [{"leaves_as": "CCl(g)", "its_unpaired_electrons_in_r²SCAN+rVV10": 1, "energy_eV": {"r²SCAN+rVV10": 8.32, "RPBE": 7.41, "rev-vdW-DF2": 8.58, "HSE06": 8.48}, "methods_on_the_sign": "they agree", "bonds_cut": {"C–C": 3}, "its_ligands": "It had 1 of its 1 ligand already.", "atoms_tried": 5, "largest_move_of_the_rest_Å": 0.36, "doubts": ["Some of these results are doubtful; see the notes after them."], "notes_on_the_results": {"doubts": ["In r²SCAN+rVV10 the program warned of: unconfirmed state.", "In RPBE the program warned of: unconfirmed state.", "In rev-vdW-DF2 the program warned of: unconfirmed state."]}}, {"leaves_as": "CCl₂(g)", "its_unpaired_electrons_in_r²SCAN+rVV10": 0, "energy_eV": {"r²SCAN+rVV10": 9.12, "RPBE": 7.83, "rev-vdW-DF2": 9.27, "HSE06": 9.2}, "methods_on_the_sign": "they agree", "bonds_cut": {"C–C": 3, "C–Cl": 1}, "its_ligands": "It had 1 of its 2 ligands, and took 1 from other atoms.", "atoms_tried": 3, "largest_move_of_the_rest_Å": 0.41, "doubts": ["Some of these results are doubtful; see the notes after them."], "notes_on_the_results": {"doubts": ["In r²SCAN+rVV10 the program warned of: unconfirmed state.", "In RPBE the program warned of: unconfirmed state.", "In rev-vdW-DF2 the program warned of: unconfirmed state."]}}], "from_the_starting_surface": [{"leaves_as": "C(g)", "its_unpaired_electrons_in_r²SCAN+rVV10": 2, "energy_eV": {"r²SCAN+rVV10": 9.87, "RPBE": 9.75, "rev-vdW-DF2": 10.45, "HSE06": 10.34}, "methods_on_the_sign": "they agree", "bonds_cut": {"C–C": 3}, "atoms_tried": 3, "largest_move_of_the_rest_Å": 0.55, "doubts": ["Some of these results are doubtful; see the notes after them."], "notes_on_the_results": {"doubts": ["In r²SCAN+rVV10 the program warned of: unconfirmed state.", "In RPBE the program warned of: unconfirmed state.", "In rev-vdW-DF2 the program warned of: unconfirmed state."]}}]}, "the_modified_layer": {"about": "All in r²SCAN+rVV10, as means over each group. For the surface's own atoms, two numbers are the values before and after the modification. Bonds are judged by distance. A back bond joins two of the starting surface's atoms, other than H and terminal groups, and counts as broken once it's 25% longer or another atom has gone into it. ICOHP (more negative for a stronger covalent bond, and not a bond energy) and the bond order ICOBI come from our DFT code's own, still provisional projection, and compare only between bonds of the same elements. Bader's charges are left out where their basins are in doubt. Löwdin's depend on the projection, and show only trends.", "added_atoms": [{"atoms": "2 Cl, bonded to 1 C", "height_over_those_Å": 1.6, "Bader_charge_e": -0.22, "Löwdin_charge_e": 0.0, "Cl–C": {"length_Å": 1.767, "ICOHP_eV": -8.59, "ICOBI": 0.98}}], "lowest_and_highest_added_atom_over_the_starting_top_Å": [1.7, 1.72], "mean_distance_to_the_nearest_like_added_atom_Å": {"Cl": 3.17}, "the_surface's_atoms": [{"atoms": "2 C, bonded to 1 Cl of the added atoms", "rise_Å": 0.12, "Bader_charge_e": [-0.04, 0.15], "change_of_Löwdin_charge_e": 0.04, "size_of_the_Hirshfeld_moment_μB": [0.26, 0.01], "back_bonds_an_atom": {"before": 3.0, "kept": 3.0}, "kept_back_bonds": {"to": "C", "length_Å": [1.469, 1.569], "ICOHP_eV": [-12.84, -10.07], "ICOBI": [1.185, 0.932]}}], "broken_back_bonds_in_the_cell": 0, "the_cell's_net_and_summed_absolute_moments_μB": {"before": [0.0, 4.2], "after": [-0.0, 3.6]}}, "levels_eV": {"about": "The edges are the highest filled and lowest empty levels on the mesh, from the vacuum over the top face. The whole slab's are often states of its untreated back, so the upper half's take only levels with a third or more of their weight above about the starting slab's middle, and can jump by 1 eV or more as a level crosses that share. They are a thin slab's, which may be surface states, and aren't the bulk's ionisation energy or electron affinity.", "edges": {"r²SCAN+rVV10": {"before": {"whole_slab": [-5.97, -4.09], "upper_half": [-5.97, -4.09]}, "after": {"whole_slab": [-6.04, -4.14], "upper_half": [-6.04, -4.14]}}, "HSE06": {"before": {"whole_slab": [-6.35, -3.8], "upper_half": [-6.35, -3.8]}, "after": {"whole_slab": [-6.43, -3.82], "upper_half": [-6.43, -3.82]}}}, "rise_of_the_vacuum_level_over_the_held_atoms'_potential": {"r²SCAN+rVV10": 0.08, "RPBE": 0.05, "rev-vdW-DF2": 0.02, "HSE06": 0.09}}, "other_structures": {"others_that_r²SCAN+rVV10_relaxed_to_within_0.01_to_0.2_eV_a_cell": 0}, "structure": {"about": "Relaxed in r²SCAN+rVV10, in Cartesian Å, and without its 64 deepest atoms.", "cell": [[10.062, 0.0, 0.0], [0.0, 10.062, 0.0], [0.0, 0.0, 27.0]], "added": ["Cl 0.00 4.11 10.75", "Cl 0.00 0.94 10.73"], "others": ["C 0.00 3.36 9.15", "C 0.00 1.71 9.14", "C 5.03 3.24 9.03", "C 5.03 8.27 9.03", "C 7.55 8.27 9.03", "C 2.51 8.27 9.03", "C 0.00 8.26 9.02", "C 5.03 1.84 9.02", "C 7.56 3.23 9.01", "C 2.51 3.23 9.01", "C 5.03 6.87 9.01", "C 7.55 6.87 9.01", "C 2.51 6.87 9.01", "C 0.00 6.87 9.01", "C 7.56 1.84 9.00", "C 2.51 1.84 9.00", "C 6.29 8.74 8.35", "C 3.77 8.74 8.35", "C 6.29 3.71 8.35", "C 3.77 3.71 8.35", "C 8.80 8.74 8.35", "C 1.26 8.74 8.35", "C 8.82 3.71 8.34", "C 1.24 3.71 8.34", "C 6.29 6.41 8.33", "C 3.77 6.41 8.33", "C 6.29 1.37 8.33", "C 3.77 1.37 8.33", "C 8.80 6.41 8.32", "C 1.26 6.41 8.32", "C 8.82 1.37 8.31", "C 1.24 1.37 8.31", "C 6.29 0.01 7.54", "C 6.29 5.04 7.54", "C 3.77 0.01 7.54", "C 3.77 5.04 7.54", "C 8.81 0.01 7.53", "C 1.26 0.01 7.53", "C 8.81 5.05 7.53", "C 1.26 5.05 7.53", "C 8.83 2.56 7.30", "C 1.23 2.56 7.30", "C 6.29 2.57 7.28", "C 3.77 2.57 7.28", "C 6.29 7.60 7.28", "C 3.77 7.60 7.28", "C 8.80 7.60 7.28", "C 1.26 7.60 7.28", "C 5.03 5.04 6.60", "C 5.03 0.01 6.60", "C 7.55 5.04 6.60", "C 2.52 5.04 6.60", "C 7.55 0.01 6.60", "C 2.52 0.01 6.60", "C 0.00 5.05 6.59", "C 0.00 0.01 6.59", "C 7.56 2.56 6.45", "C 2.51 2.56 6.45", "C 5.03 7.59 6.44", "C 7.55 7.59 6.44", "C 2.52 7.59 6.44", "C 5.03 2.56 6.44", "C 0.00 7.59 6.44", "C 0.00 2.56 6.44", "C 7.55 1.26 5.68", "C 2.51 1.26 5.68", "C 5.03 6.29 5.68", "C 5.03 1.26 5.68", "C 7.55 6.29 5.68", "C 2.52 6.29 5.68", "C 0.00 6.29 5.68", "C 0.00 1.26 5.68", "C 7.55 3.82 5.57", "C 2.51 3.82 5.57", "C 5.03 8.85 5.57", "C 5.03 3.82 5.57", "C 7.55 8.85 5.56", "C 2.52 8.85 5.56", "C 0.00 3.82 5.56", "C 0.00 8.85 5.56"]}, "run_times": ["r²SCAN+rVV10 relaxation of the starting surface in our DFT code, with other functionals' single points (144 atoms): 2,129 s on 16 vCPUs (AMD EPYC).", "r²SCAN+rVV10 relaxations of a gas in our DFT code, with other functionals' single points, 7 runs (1 to 3 atoms): 29 to 727 s each on 8 vCPUs (AMD EPYC, Intel Xeon).", "relaxations with the treatment undone, on the learned potential PET-MAD-S (1.6): 49 s on 16 vCPUs (AMD EPYC).", "r²SCAN+rVV10 relaxations of the surfaces that products leave behind, in our DFT code, with other functionals' single points, 2 runs (143 to 144 atoms): 2,890 to 22,373 s each on 16 vCPUs (AMD EPYC, Intel Xeon).", "HSE06 single points in our DFT code, from r²SCAN+rVV10's states (143 atoms): 88 s on one H200.", "basin hopping on the learned potentials PET-MAD-XS and PET-MAD-S (1.6), 2 runs (146 atoms): 1,290 to 1,603 s each on 16 vCPUs (AMD EPYC, Intel Xeon).", "r²SCAN+rVV10 relaxations of a coverage's candidates in our DFT code, with other functionals' single points (146 atoms): 1,620 s on 16 vCPUs (AMD EPYC).", "relaxations with a learned potential, and not DFT (146 atoms): 1 s on one shared H100.", "HSE06 single points in our DFT code, from r²SCAN+rVV10's states (144 atoms): 153 s on one H100.", "a look for atoms to remove, on the learned potential PET-MAD-S (1.6): 103 s on 16 vCPUs (AMD EPYC 9755)."]}